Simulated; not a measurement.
{"formula": "InVO4", "space_group": "Cmcm", "property": "shifts of the vibrations at Γ with pressure", "method": {"name": "harmonic modes at Γ, from force constants by perturbation theory in r²SCAN, in cells with 2% less and more volume, with the shape and atoms relaxed", "program": "The DFT code, with our own scripts for the modes and their slopes", "known_error": "In our tests on 14 insulators without moments, half of 62 measured slopes, all under 10 cm⁻¹ per GPa, were met within 0.4, and nine in ten within 1.1."}, "notes": ["A Grüneisen parameter is −d ln ν/d ln V, and a slope is that times the frequency over the bulk modulus, both at zero pressure and 0 K.", "In our tests, two codes' Grüneisen parameters differed by up to 0.15 for lines above 170 cm⁻¹, and mostly by up to 0.4 for those from 90 to 150, and none under 90 was compared. For a line near 90 cm⁻¹ that pressure softens fast, they were −5.9 and −4.4.", "Polar modes are taken at their transverse frequencies.", "The remaining notes are on the crystal's structure and ground state.", "In our tests on thirteen oxides of pentavalent V, the gap in r²SCAN was from 13% narrower than the measured one to 30% wider, and more often wider."], "structure": {"cell": {"a": 5.745, "b": 8.523, "c": 6.645}, "sites": [["In", "4a", 0, 0, 0], ["V", "4c", 0, 0.3599, 0.25], ["O", "8f", 0, 0.248, 0.0458], ["O", "8g", 0.2431, 0.9752, 0.25]], "relaxed_in": "r²SCAN", "starting_structure": "a measured one from the Crystallography Open Database"}, "values": {"highest_mode_slope_cm-1_per_GPa": 1.6, "highest_mode_gruneisen_parameter": 0.14, "least_gruneisen_parameter_of_modes_from_50_cm-1": -1.1, "modes": [{"frequency_cm-1": 136, "symmetry": "B3g", "allowed_in": "Raman", "gruneisen_parameter": 0.8, "slope_cm-1_per_GPa": 1.3, "kinetic_energy_and_motion": "O 57%, V 43%; shifts VO₄ groups"}, {"frequency_cm-1": 154, "symmetry": "B3u", "allowed_in": "infrared", "gruneisen_parameter": -1.1, "slope_cm-1_per_GPa": -2.0, "kinetic_energy_and_motion": "O 79%, In 17%; turns VO₄ groups"}, {"frequency_cm-1": 201, "symmetry": "Ag", "allowed_in": "Raman", "gruneisen_parameter": 0.39, "slope_cm-1_per_GPa": 1.0, "kinetic_energy_and_motion": "V 51%, O 49%; shifts VO₄ groups"}, {"frequency_cm-1": 348, "symmetry": "Ag", "allowed_in": "Raman", "gruneisen_parameter": 0.11, "slope_cm-1_per_GPa": 0.5, "kinetic_energy_and_motion": "O 91%; bends VO₄ groups"}, {"frequency_cm-1": 398, "symmetry": "Ag", "allowed_in": "Raman", "gruneisen_parameter": 0.17, "slope_cm-1_per_GPa": 0.8, "kinetic_energy_and_motion": "O 93%; bends VO₄ groups"}, {"frequency_cm-1": 665, "symmetry": "B1g", "allowed_in": "Raman", "gruneisen_parameter": 0.98, "slope_cm-1_per_GPa": 8.1, "kinetic_energy_and_motion": "O 63%, V 37%; stretches V–O antisymmetrically"}, {"frequency_cm-1": 762, "symmetry": "Ag", "allowed_in": "Raman", "gruneisen_parameter": 0.74, "slope_cm-1_per_GPa": 6.9, "kinetic_energy_and_motion": "O 76%, V 24%; stretches V–O antisymmetrically"}, {"frequency_cm-1": 925, "symmetry": "B3g", "allowed_in": "Raman", "gruneisen_parameter": 0.26, "slope_cm-1_per_GPa": 3.0, "kinetic_energy_and_motion": "O 68%, V 32%; stretches V–O antisymmetrically"}, {"frequency_cm-1": 930, "symmetry": "Ag", "allowed_in": "Raman", "gruneisen_parameter": 0.18, "slope_cm-1_per_GPa": 2.1, "kinetic_energy_and_motion": "O 91%; stretches V–O"}, {"frequency_cm-1": 943, "symmetry": "B2u", "allowed_in": "infrared", "gruneisen_parameter": 0.14, "slope_cm-1_per_GPa": 1.6, "kinetic_energy_and_motion": "O 88%; stretches V–O"}], "other_modes_as_cm-1_and_gruneisen_parameter": [[108, -0.1], [113, 0.0], [159, 0.7], [163, -0.8], [215, 0.44], [218, 1.83], [222, 0.44], [255, 1.45], [263, 0.39], [265, 1.53], [348, 0.38], [360, 1.56], [368, 1.03], [372, 0.08], [382, 0.3], [387, 1.01], [413, 0.57], [438, 1.5], [440, 0.94], [441, 1.27], [688, 0.93], [768, 0.75], [880, 0.21]], "bulk_modulus_GPa": 81, "percent_change_of_axes_for_1_percent_of_volume": {"a": 0.06, "b": 0.59, "c": 0.35}}, "measured": ["Measured: bulk modulus 69 GPa (CrVO4-type)."], "ground_state": {"method": "r²SCAN", "program": "dft", "energy_above_hull_meV_per_atom": 0, "magnetic_order": "none"}, "notes_on_the_results": {"notes": ["A separate calculation of its harmonic spectrum, by frozen waves, found no imaginary mode at its own wavevectors."]}, "run_times": {"this_property": ["r²SCAN relaxation in a fixed cell, 6 runs (12 atoms, 240 k-points): from 4 s (1 step) to 24 s (5 steps) on 16 vCPUs, summing to 82 s.", "r²SCAN DFPT Γ-point phonons with their ground state, 3 runs (12 atoms, 60 k-points): 66 s to 1.8 min each on 16 vCPUs, summing to 4.2 min.", "Together these used 89 vCPU-minutes."]}}